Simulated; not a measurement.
{"title": "Diffusion of Li through Ru₂Al₃, by Ru vacancies", "series": ["Guests in Ru₂Al₃, on the Ru site", "Li in intermetallic compounds, on a host atom's site"], "method": "Plane-wave PAW DFT in our DFT code, in a neutral periodic cell of the ideal crystal, of fixed size, at 0 K, with no zero-point energy or spin–orbit coupling. The learned potential PET-MAD-S 1.6 proposed starting structures, and gives none of the values. r²SCAN relaxed them with quicker settings: a 2×2×2 k-mesh, a smearing of 0.2 eV, coarser grids, larger cores for a host's late metals, and plane waves that fade out around 390 eV. r²SCAN's energies are single points at those structures, on a 5×5×5 mesh (interpolated from a coarser one) with that cutoff at 450 eV and a search for lower electronic and magnetic states, and are extrapolated from a smearing of 0.1 eV to none. PBEsol, RPBE and optB86b-vdW gave single points on the coarse mesh, with spin only where r²SCAN has moments and with those structures stretched to each one's own lattice, and take r²SCAN's correction for the mesh.", "search": "The potential found 18 forms and tried 70 paths between them. r²SCAN then made 14 relaxations, screened the saddles that could matter by single points, and made 4 climbing-image elastic bands, from bent starts. No saddle's vibrations were calculated. The search allows one vacancy, within 5.5 Å of the guest, and at most one host atom on a wrong site, so it leaves out clusters of vacancies. This is diffusion through the perfect lattice, while in a real film grain boundaries are often much faster.", "definitions": "The migration barrier is the highest saddle of the lowest path found on which the guest can travel without end, over the defect's lowest form. The pair has to travel as a whole, so the vacancy must also get round the guest, or leave it and come back. A binding energy is positive where the two attract. The activation energies are the highest saddle over the lone guest on its site, with and without the cost of making the vacancy, and hold at low temperature while few guests are paired. But where a vacancy costs less than the binding energy, most guests on these sites are paired in equilibrium, so the one with equilibrium vacancies counts from the pair, and equals the migration barrier. Clusters aren't allowed for. A guest that prefers another sort of site has to pay that difference too. A removed host atom goes to a reservoir at either of two limits. Each is where the host meets that pure element (hexagonal close-packed Ru; face-centred cubic Al) or, if that comes first, where the other element's vacancies cost nothing. Each method has its own limits, which are named as in r²SCAN. These are outer bounds, which ignore antisites, the host's other compounds and any that the guest would form. A relaxation volume is by how much the defect would swell the crystal at a fixed shape (which the bulk modulus also assumes), and directions are on the conventional cell's three axes.", "known_errors": "Against measurements, the main method's activation energies with equilibrium vacancies, taken at a pure element's chemical potential or midway between the two and not at these records' narrower limits, were 51% off on average (2.25 eV, and at worst 101% too high, for Mo in MoSi₂) for 10 cases in TiC, ZrC, NbC, NiAl, MoSi₂, TiSi₂, CoSi₂ and TiN, and 9 were too high. That misses our mark for the values. The other functionals erred alike. The cell's size and the search's limits explain a part. The rest, which wasn't tested, is probably that real samples are off stoichiometry, and diffuse by clusters of defects or along boundaries. So diffusion in a real film may be many decades faster. The barrier wasn't checked apart from the other terms. In tests, a final mesh 1.6 times as dense moved 9 barriers by 0.01 eV on average (0.4% of their size, and 0.03 eV at most), and 21 vacancies' formation energies by 0.03 eV on average (1.4% of their size, and 0.13 eV at most). Cells of twice the size moved 14 barriers by 0.09 eV on average (3.0% of their size, and 0.39 eV at most), and 12 vacancies' formation energies by 0.07 eV on average (2.3% of their size, and 0.29 eV at most). VASP in our DFT code's place moved 7 barriers by 0.01 eV on average (0.3% of their size, and 0.02 eV at most), and 4 vacancies' formation energies by 0.01 eV on average (0.3% of their size, and 0.02 eV at most). The search can miss a lower path or form. Of 53 routes that a test searched again, twice as hard and with other potentials, 4 ended with a saddle or a resting form over 0.1 eV lower, and 2 with one that much higher, by up to 23% of the barrier. Binding energies are less sure in proportion. The denser mesh moved 7 of them by 0.03 eV on average (9% of their size, and 0.06 eV at most), and the larger cells moved 10 by 0.04 eV (10%, and 0.14 eV at most).", "doubts": ["Some of these results are doubtful; see the notes after them."], "host": {"name": "Ru₂Al₃", "structure": "Os₂Al₃ type", "space_group": "I4/mmm (139)", "r²SCAN lattice constants, Å": [3.077, 3.077, 14.287], "r²SCAN bulk modulus, GPa": 194, "supercell": "125 sites, at least 13.01 Å from their images", "formation energy, eV per atom": {"r²SCAN": -0.77, "PBEsol": -0.67, "RPBE": -0.67, "optB86b-vdW": -0.67}, "r²SCAN mean Bader charges, e": {"Ru": -2.96, "Al": 1.98}, "r²SCAN chemical potentials, in eV from the pure elements'": {"Ru-rich": {"Ru": 0.0, "Al": -1.28}, "Al-rich": {"Ru": -1.91, "Al": 0.0}}}, "values": {"migration barrier, eV": {"r²SCAN": 3.34, "PBEsol": 3.3, "RPBE": 3.04, "optB86b-vdW": 3.14}, "vacancy's formation energy, eV": {"against pure Ru": {"r²SCAN": 2.63, "PBEsol": 2.42, "RPBE": 2.33, "optB86b-vdW": 2.38}, "Ru-rich": {"r²SCAN": 2.63, "PBEsol": 2.42, "RPBE": 2.33, "optB86b-vdW": 2.38}, "Al-rich": {"r²SCAN": 0.71, "PBEsol": 0.74, "RPBE": 0.64, "optB86b-vdW": 0.71}}, "activation energy with equilibrium vacancies, eV": {"Ru-rich": {"r²SCAN": 5.53, "PBEsol": 5.3, "RPBE": 4.99, "optB86b-vdW": 5.13}, "Al-rich": {"r²SCAN": 3.62, "PBEsol": 3.62, "RPBE": 3.31, "optB86b-vdW": 3.46}}, "binding energy of the lowest pair, eV": {"r²SCAN": 0.44, "PBEsol": 0.42, "RPBE": 0.38, "optB86b-vdW": 0.39}, "activation energy at a fixed concentration of vacancies, eV": {"r²SCAN": 2.9, "PBEsol": 2.88, "RPBE": 2.66, "optB86b-vdW": 2.75}, "r²SCAN binding energy of a pair 5.3 Å apart, partly with the quicker settings, eV": 0.01, "the path's highest hop that moves the guest": {"in which": "the guest moves 3.26 Å", "its top over the lowest pair, eV": {"r²SCAN": 1.71, "PBEsol": 1.73, "RPBE": 1.62, "optB86b-vdW": 1.67}}, "directions": "That barrier is for travel within the (0 0 1) plane or any equivalent. A vacancy that goes further than 5.5 Å from the guest wasn't tried, and might open more directions at that barrier.", "migration barrier in all three dimensions (an upper bound), eV": {"r²SCAN": 6.12, "PBEsol": 5.96, "RPBE": 5.58, "optB86b-vdW": 5.71}, "agreement": "r²SCAN, PBEsol, RPBE and optB86b-vdW put the migration barrier from 3.04 to 3.34 eV, a spread of 9% of r²SCAN's value."}, "rates": {"about": "Each is log₁₀ of a rate in s⁻¹, as ν exp(−E/kT) with that functional's energy. ν is 4 THz, the frequency in a sine-shaped well of the limiting hop's r²SCAN height, length and mass. That leaves out the entropy and the number of equivalent hops, which can add two or more decades, and an error of 0.1 eV is 0.75 decades at 400 °C.", "one pair's passages over the highest saddle": {"100 °C": {"r²SCAN": -32.5, "PBEsol": -31.9, "RPBE": -28.5, "optB86b-vdW": -29.8}, "400 °C": {"r²SCAN": -12.4, "PBEsol": -12.1, "RPBE": -10.2, "optB86b-vdW": -10.9}, "800 °C": {"r²SCAN": -3.1, "PBEsol": -2.9, "RPBE": -1.7, "optB86b-vdW": -2.1}}}, "the lowest form, in r²SCAN": {"form": "The guest is on a site of Ru, 0.22 Å from its centre. Empty site: Ru (2.8 Å from the guest).", "guest's nearest atoms' distances, Å": {"Al": [2.63, 2.63, 2.63, 2.63, 2.67, 2.67, 2.67, 2.67, 3.17], "Ru": [3.05, 3.05, 3.05, 3.05]}, "guest's moment, μB": 0.0, "relaxation volume, Å³": 1.7, "atoms around the guest (x y z from it, Å)": "Al 1.54 -1.54 1.47; Al 1.54 1.54 1.47; Al -1.54 1.54 1.47; Al -1.54 -1.54 1.47; Al 1.65 1.65 -1.30; Al 1.65 -1.65 -1.30; Al -1.65 1.65 -1.30; Al -1.65 -1.65 -1.30; Ru 0.00 -3.05 0.19; Ru 3.05 0.00 0.19; Ru 0.00 3.05 0.19; Ru -3.05 0.00 0.19; Al 0.00 0.00 3.17"}, "the highest saddle, in r²SCAN": {"on a hop in which": "an atom of Ru moves 3.08 Å", "that atom's nearest atoms' distances, Å": {"Al": [2.33, 2.33, 2.44, 2.44]}, "guest's nearest atoms' distances, Å": {"Al": [2.61, 2.61, 2.64, 2.64, 2.67, 2.67, 2.68, 2.68, 3.25], "Ru": [2.96, 3.1, 3.1, 3.1, 3.16]}, "guest's moment, μB": 0.0, "relaxation volume, Å³": 6.9, "atoms around the guest (x y z from it, Å)": "Al -1.79 1.53 -1.14; Al 1.79 1.53 -1.14; Al -1.55 1.46 1.56; Al 1.55 1.46 1.56; Al -1.65 -1.68 -1.25; Al 1.65 -1.68 -1.25; Al -1.52 -1.59 1.53; Al 1.52 -1.59 1.53; Ru 0.00 2.95 0.22; Ru -3.08 -0.09 0.29; Ru 3.09 -0.09 0.30; Ru 0.00 -3.09 0.23; Ru 0.00 1.45 -2.80; Al 0.00 -0.07 3.25"}, "path": {"about": "Energies here are r²SCAN's with the quicker settings, over form A, which is the lowest with the final ones. These hops can be repeated without end, and each round advances the guest by 2.18 Å along [1 1 0] on average.", "forms": {"A": {"energy, eV": 0.0, "form": "The guest is on a site of Ru, 0.22 Å from its centre. Empty site: Ru (2.8 Å from the guest)."}, "B": {"energy, eV": 0.49, "form": "The guest is on a site of Ru, 0.17 Å from its centre. Empty site: Ru (4.2 Å from the guest)."}, "C": {"energy, eV": 0.06, "form": "The guest is on a site of Ru, 0.21 Å from its centre. Empty site: Ru (3.2 Å from the guest)."}}, "hops": [{"from": "A", "to": "B", "in which": "an atom of Ru moves 3.08 Å", "top, eV": 3.22}, {"from": "B", "to": "C", "in which": "an atom of Ru moves 3.02 Å", "top, eV": null, "note": "Its top wasn't converged in DFT, but was judged to lie below the highest."}, {"from": "C", "to": "C", "in which": "the guest moves 3.26 Å", "top, eV": 1.63}, {"from": "C", "to": "B", "in which": "an atom of Ru moves 3.02 Å", "top, eV": null, "note": "Its top wasn't converged in DFT, but was judged to lie below the highest."}, {"from": "B", "to": "A", "in which": "an atom of Ru moves 3.08 Å", "top, eV": 3.22}]}, "notes_on_the_results": {"doubts": ["A host atom's hop limits the path, and atoms can take wrong sites well under its top. Cycles with two host atoms on wrong sites weren't tried, so the barrier is an upper bound."]}, "run_times": ["r²SCAN relaxation of the perfect supercell, in our DFT code (125 atoms): 48 s on 16 vCPUs (AMD EPYC).", "r²SCAN single points at the full cutoff, on the fine mesh with a search for lower electronic states, and on the coarse mesh, in our DFT code, 9 runs (124 to 125 atoms): 29 to 41 s each on one H100.", "single points in PBEsol, RPBE, optB86b-vdW, in our DFT code, 4 runs (124 to 125 atoms): 10 to 31 s each on one H100.", "relaxations of a reference crystal or molecule in each functional, in our DFT code, 8 runs (1 to 5 atoms): 5 to 53 s each on 8 vCPUs (AMD EPYC, Intel Xeon).", "a search for forms and paths with the learned potential PET-MAD-S 1.6, which only proposes structures (124 atoms): 1,607 s on 8 vCPUs (AMD EPYC).", "a stretch of the search for the lowest path, which is many r²SCAN relaxations and elastic bands, in our DFT code (124 atoms): 95 s on one H100.", "a search for single sites' forms with the learned potential PET-MAD-S 1.6, which only proposes structures, 2 runs (124 to 125 atoms): 104 to 248 s each on 4 vCPUs (AMD EPYC, Intel Xeon).", "r²SCAN relaxations of one site, in our DFT code, 2 runs (124 to 125 atoms): 47 to 99 s each on 8 vCPUs (AMD EPYC)."]}